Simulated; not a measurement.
{"material": "amorphous SiO₂/largely crystalline HfO₂ with an oxide layer of 50% Al and 50% Ca, at 3.6×10¹⁴ cations/cm²", "family": "thinner and thicker dipole layers between amorphous silica and largely crystalline hafnia", "design": {"dopant": "Al", "codopant": "Ca", "share": 50, "cations": 4}, "added_cations_1e14_per_cm2": {"Al": 1.81, "Ca": 1.81}, "method": "Learned potentials made this structure. NEP89 quenched the two films, and PET-MAD relaxed them, and then, with every mass set to 25 u, melted the middle of the stack at 5000 K, held it at 3200 K for 4.5 ps, cooled it to 1400 K in 9 ps and then to 100 K, and relaxed it. r²SCAN at 500 eV (PAW, Γ point, dipole correction) then relaxed it for up to 12 steps, towards 0.12 eV/Å. Atoms tagged 0 stayed where the potentials put them, and those tagged 2 moved as one body. The undoped stacks' and crystalline oxides' values were calculated beforehand in the DFT code, with the same PAW files. A threshold shift is the vacuum step of a blank, which is the same stack with a layer of HfO₂, less this stack's. The blank's layer has as many cations as this one. What HSE06 adds to the blank is taken from a blank with eight. No cell was tested for whether bonds still join the silica to the hafnia.", "check_against_measurements": "At this dose the method failed its check. With La, Al and Y, mean shifts from the blank were 0.165 V off, where predicting no shift gives 0.166, though the three came out in the measured order. From the stack with no layer, which wasn't the check's zero, they were 0.05 V off. The measured values were interpolated or scaled from other doses, and the other elements and quantities are unchecked at this one. Measured with Al alone, in other stacks: +40 mV for each 10¹⁴/cm² (Suarez-Segovia et al., IEEE Electron Device Letters), and +0.12 V for 0.56 nm of its oxide (Zheng et al., IEEE Transactions on Electron Devices, 2022). No measured shift was compared for Ca.", "limits": "There is no silicon channel, gate metal or fixed charge, and the layer was put at the interface by hand. The potentials have no explicit long-range electrostatics. PET-MAD's energies favour large dipoles more than r²SCAN's do, so it probably exaggerates differences between layers. The slab's free faces can set its gap. The melt's height is fixed by an assumed volume for each oxide, which the added thickness mostly repeats.", "note": "This is one small glass. Its step scatters from glass to glass by 0.6 to 1.2 V, depending on the layer, so only the mean of many is a prediction. A state's shares are as the DFT code divides it among the atoms, and another division would give other shares.", "zero_of_the_shifts": "The blank only adds HfO₂ to HfO₂, which should shift nothing, yet its vacuum step lies 0.21 ± 0.05 V from that of the stack with no layer, for an unknown cause. So the zero of these shifts is unsure by about that much, and those from the blank were mostly more negative than the measured ones.", "threshold_shift_of_all_cells_V": {"mean": -0.305, "standard_error": 0.076, "cells": 128, "mean_from_the_stack_with_no_layer": -0.091}, "r2SCAN": {"vacuum_step_hafnia_less_silica_eV": -1.282, "slab_gap_eV": 4.012, "highest_filled_state_shares": {"O": 0.95, "Si": 0.02, "Hf": 0.01, "Ca": 0.02, "Al": 0.0}, "lowest_empty_state_shares": {"O": 0.42, "Si": 0.01, "Hf": 0.53, "Ca": 0.03, "Al": 0.01}, "threshold_shift_V": -0.228, "largest_force_left_eV_per_angstrom": 0.064, "dopants": {"Al": {"effective_coordination_number": 3.93, "oxygen_bond_angstrom": 1.767, "share_of_its_oxygens_on_Si": 0.62, "share_of_its_oxygens_on_Hf": 0.38}, "Ca": {"effective_coordination_number": 4.38, "oxygen_bond_angstrom": 2.424, "share_of_its_oxygens_on_Si": 0.73, "share_of_its_oxygens_on_Hf": 0.36}}, "Si_O_Si_bridges": 41, "oxygens_on_one_Si": 14, "O_O_bonds": 0}, "structure_from_the_learned_potentials": {"cell_angstrom": [10.5, 10.5, 27.0], "elements": "O O O O O O Si O Si Si Si O O O O O Si Si Si O O O O O O Si Si Si O O O Si O O O O Si O O O O Si O O O O Si Si O O Si Si O O Si O O O O O Si Si Si Si O O O Si O O O Si O O Hf O O Hf O Hf O O O Hf O Hf O O O O Hf O Hf Hf Hf Hf O O O O O O Hf O O O Hf O Hf O O O O Hf O O Hf Hf O O O Hf O O Hf O Hf O O O Hf Hf O O O Hf Hf O O O O Hf O O O Ca O Al O Al Ca O O", "tags": "101110011011010001010010011000100001011110010000100011110011111001010101211122122221221112212111211211222111121122221212211221122111221221112221111111111", "positions_angstrom": [[3.417, 5.358, 10.823], [5.072, 6.774, 6.312], [5.165, 6.825, 9.953], [7.763, 4.359, 11.452], [1.036, 8.219, 11.674], [7.881, 7.636, 5.975], [1.552, 8.604, 6.318], [6.695, 8.65, 10.85], [4.402, 5.352, 9.598], [4.148, 9.952, 6.15], [7.753, 9.892, 10.961], [4.671, 1.737, 14.329], [2.979, 3.093, 6.22], [2.839, 2.15, 12.329], [3.766, 5.393, 8.042], [9.77, 1.144, 8.407], [4.413, 2.364, 6.451], [7.336, 8.14, 14.606], [8.202, 1.289, 8.811], [5.636, 4.242, 9.707], [1.189, 4.68, 7.801], [5.832, 3.13, 6.143], [1.198, 0.326, 11.683], [2.469, 7.542, 7.182], [9.342, 5.638, 5.254], [0.751, 6.629, 11.475], [2.815, 0.664, 11.682], [9.357, 4.074, 5.701], [6.7, 7.83, 8.167], [0.802, 9.751, 7.181], [1.044, 6.447, 9.876], [0.252, 5.694, 8.662], [4.373, 0.968, 5.603], [9.897, 6.681, 7.662], [2.63, 5.498, 5.719], [7.858, 6.52, 10.015], [3.447, 0.871, 8.604], [7.556, 2.421, 9.8], [0.534, 9.651, 9.572], [5.718, 2.889, 11.979], [9.785, 6.015, 11.79], [7.42, 2.819, 6.423], [1.883, 1.278, 8.421], [1.698, 6.117, 12.724], [0.444, 3.66, 5.613], [4.423, 2.023, 8.039], [1.805, 4.212, 6.344], [0.62, 0.262, 8.42], [7.301, 0.577, 11.894], [3.784, 10.035, 7.743], [9.432, 7.019, 6.122], [6.34, 7.835, 6.589], [3.477, 10.039, 12.664], [9.683, 4.771, 9.512], [6.624, 7.484, 9.72], [2.932, 7.895, 14.149], [8.34, 2.939, 5.015], [7.462, 1.465, 7.356], [1.67, 5.713, 15.356], [3.561, 0.594, 10.219], [5.764, 2.743, 13.614], [8.761, 5.392, 10.684], [1.661, 6.869, 14.221], [3.541, 6.37, 6.767], [8.438, 3.956, 7.099], [7.828, 10.351, 9.411], [2.795, 9.296, 5.445], [6.613, 3.402, 10.711], [5.598, 9.187, 6.025], [9.254, 9.455, 11.47], [0.24, 7.899, 5.578], [0.327, 9.578, 11.153], [7.934, 2.925, 19.967], [7.823, 6.882, 13.775], [2.693, 6.522, 17.84], [1.468, 4.807, 17.903], [7.933, 9.926, 19.968], [4.095, 1.172, 20.464], [4.226, 6.435, 16.462], [1.429, 6.421, 21.56], [7.977, 1.174, 21.924], [10.461, 6.423, 20.166], [10.46, 2.922, 20.168], [7.943, 3.017, 17.762], [2.724, 4.671, 21.936], [1.43, 2.921, 21.56], [8.626, 1.201, 18.23], [3.846, 1.371, 18.164], [6.248, 10.333, 17.008], [7.977, 4.673, 21.923], [6.684, 2.92, 21.554], [9.578, 6.089, 16.304], [9.347, 4.672, 20.452], [2.574, 2.993, 17.964], [5.049, 4.607, 16.379], [8.037, 9.756, 17.783], [0.283, 1.171, 21.98], [0.903, 2.395, 17.15], [9.784, 10.126, 16.49], [5.537, 1.17, 21.985], [5.546, 4.211, 14.362], [8.119, 8.141, 16.124], [1.43, 9.92, 21.56], [0.283, 4.672, 21.982], [2.683, 6.424, 19.978], [6.918, 5.177, 16.764], [0.284, 4.448, 16.348], [9.031, 4.649, 18.347], [4.859, 1.179, 16.467], [10.46, 9.921, 20.169], [5.779, 7.926, 15.004], [3.978, 9.911, 15.82], [5.208, 9.921, 20.172], [6.684, 6.42, 21.553], [2.724, 1.174, 21.937], [5.536, 8.17, 21.985], [5.114, 8.408, 16.806], [9.347, 1.172, 20.452], [1.874, 0.629, 14.779], [2.682, 2.926, 19.977], [7.934, 6.425, 19.967], [8.059, 6.505, 17.781], [6.647, 7.996, 18.076], [2.725, 8.173, 21.934], [4.096, 8.171, 20.463], [1.388, 7.818, 17.24], [10.258, 8.124, 16.244], [5.537, 4.671, 21.985], [7.976, 8.172, 21.922], [9.11, 3.09, 16.094], [10.39, 1.359, 15.577], [2.576, 2.403, 14.247], [0.282, 8.17, 21.982], [5.208, 2.921, 20.172], [6.1, 2.744, 16.983], [6.684, 9.92, 21.554], [9.348, 8.171, 20.452], [3.504, 3.088, 16.075], [7.563, 9.654, 14.148], [9.286, 8.146, 18.319], [5.208, 6.42, 20.171], [4.095, 4.671, 20.464], [2.682, 9.927, 19.978], [4.021, 4.569, 18.259], [0.401, 7.869, 14.413], [7.913, 4.826, 14.303], [9.598, 1.056, 13.891], [7.955, 0.703, 13.501], [0.849, 3.23, 14.709], [3.033, 9.678, 14.341], [3.86, 7.227, 11.988], [3.878, 8.096, 18.373], [7.217, 2.233, 14.057]]}, "structure_after_r2SCAN": {"cell_angstrom": [10.5, 10.5, 27.0], "elements": "O O O O O O Si O Si Si Si O O O O O Si Si Si O O O O O O Si Si Si O O O Si O O O O Si O O O O Si O O O O Si Si O O Si Si O O Si O O O O O Si Si Si Si O O O Si O O O Si O O Hf O O Hf O Hf O O O Hf O Hf O O O O Hf O Hf Hf Hf Hf O O O O O O Hf O O O Hf O Hf O O O O Hf O O Hf Hf O O O Hf O O Hf O Hf O O O Hf Hf O O O Hf Hf O O O O Hf O O O Ca O Al O Al Ca O O", "tags": "101110011011010001010010011000100001011110010000100011110011111001010101211122122221221112212111211211222111121122221212211221122111221221112221111111111", "positions_angstrom": [[3.469, 5.292, 10.817], [5.072, 6.774, 6.312], [5.194, 6.787, 9.943], [7.777, 4.36, 11.442], [1.035, 8.187, 11.658], [7.881, 7.636, 5.975], [1.552, 8.604, 6.318], [6.695, 8.636, 10.833], [4.431, 5.319, 9.579], [4.148, 9.952, 6.15], [7.762, 9.869, 10.929], [4.762, 1.606, 14.239], [2.979, 3.093, 6.22], [2.922, 2.068, 12.274], [3.766, 5.393, 8.042], [9.77, 1.144, 8.407], [4.413, 2.364, 6.451], [7.412, 8.03, 14.483], [8.202, 1.289, 8.811], [5.684, 4.23, 9.655], [1.189, 4.68, 7.801], [5.832, 3.13, 6.143], [1.24, 0.275, 11.68], [2.469, 7.542, 7.182], [9.342, 5.638, 5.254], [0.802, 6.598, 11.447], [2.86, 0.575, 11.652], [9.357, 4.074, 5.701], [6.7, 7.83, 8.167], [0.802, 9.751, 7.181], [1.077, 6.435, 9.848], [0.252, 5.694, 8.662], [4.373, 0.968, 5.603], [9.897, 6.681, 7.662], [2.63, 5.498, 5.719], [7.896, 6.533, 10.022], [3.447, 0.871, 8.604], [7.607, 2.43, 9.792], [0.549, 9.645, 9.563], [5.758, 2.834, 11.914], [9.844, 5.969, 11.776], [7.42, 2.819, 6.423], [1.883, 1.278, 8.421], [1.781, 6.062, 12.651], [0.444, 3.66, 5.613], [4.423, 2.023, 8.039], [1.805, 4.212, 6.344], [0.62, 0.262, 8.42], [7.315, 0.555, 11.861], [3.784, 10.035, 7.743], [9.432, 7.019, 6.122], [6.34, 7.835, 6.589], [3.529, 9.929, 12.605], [9.684, 4.765, 9.496], [6.641, 7.465, 9.714], [3.002, 7.796, 14.116], [8.34, 2.939, 5.015], [7.462, 1.465, 7.356], [1.758, 5.583, 15.269], [3.591, 0.531, 10.19], [5.836, 2.637, 13.537], [8.787, 5.39, 10.684], [1.741, 6.762, 14.163], [3.541, 6.37, 6.767], [8.438, 3.956, 7.099], [7.821, 10.343, 9.384], [2.795, 9.296, 5.445], [6.646, 3.402, 10.677], [5.598, 9.187, 6.025], [9.263, 9.432, 11.431], [0.24, 7.899, 5.578], [0.342, 9.55, 11.142], [8.046, 2.762, 19.844], [7.882, 6.77, 13.645], [2.802, 6.371, 17.716], [1.582, 4.651, 17.798], [8.045, 9.763, 19.844], [4.207, 1.008, 20.341], [4.329, 6.284, 16.335], [1.542, 6.257, 21.436], [8.089, 1.01, 21.801], [10.574, 6.259, 20.042], [10.573, 2.759, 20.044], [8.046, 2.865, 17.652], [2.836, 4.508, 21.812], [1.542, 2.757, 21.436], [8.733, 1.05, 18.099], [3.961, 1.224, 18.055], [6.353, 10.187, 16.892], [8.089, 4.509, 21.799], [6.796, 2.756, 21.43], [9.651, 5.948, 16.184], [9.459, 4.508, 20.328], [2.675, 2.838, 17.854], [5.149, 4.46, 16.291], [8.128, 9.606, 17.664], [0.396, 1.007, 21.857], [0.998, 2.246, 17.059], [9.866, 9.971, 16.376], [5.65, 1.006, 21.862], [5.6, 4.097, 14.283], [8.196, 8.004, 15.999], [1.542, 9.756, 21.437], [0.395, 4.508, 21.858], [2.796, 6.261, 19.855], [7.024, 5.02, 16.65], [0.359, 4.309, 16.274], [9.156, 4.492, 18.22], [4.973, 1.032, 16.368], [10.572, 9.757, 20.045], [5.844, 7.826, 14.852], [4.061, 9.783, 15.746], [5.32, 9.757, 20.049], [6.796, 6.256, 21.43], [2.837, 1.011, 21.813], [5.649, 8.006, 21.862], [5.212, 8.261, 16.681], [9.459, 1.008, 20.329], [1.96, 0.526, 14.714], [2.794, 2.762, 19.853], [8.047, 6.261, 19.843], [8.144, 6.352, 17.671], [6.738, 7.843, 17.956], [2.837, 8.01, 21.81], [4.209, 8.007, 20.339], [1.482, 7.654, 17.128], [10.34, 7.98, 16.158], [5.649, 4.507, 21.861], [8.088, 8.009, 21.798], [9.204, 2.94, 15.992], [10.48, 1.212, 15.497], [2.652, 2.312, 14.179], [0.395, 8.006, 21.858], [5.32, 2.757, 20.049], [6.204, 2.595, 16.89], [6.796, 9.756, 21.431], [9.46, 8.007, 20.328], [3.608, 2.953, 15.985], [7.637, 9.55, 14.04], [9.38, 7.981, 18.192], [5.321, 6.256, 20.047], [4.207, 4.507, 20.34], [2.794, 9.763, 19.854], [4.13, 4.418, 18.153], [0.464, 7.738, 14.326], [8.002, 4.727, 14.248], [9.674, 0.945, 13.812], [8.024, 0.622, 13.444], [0.93, 3.116, 14.632], [3.098, 9.576, 14.283], [3.967, 7.143, 12.004], [3.981, 7.932, 18.247], [7.298, 2.163, 13.992]]}, "run_times": ["melt and quench of 2 cells with the learned potential PET-MAD, 64 runs (153 atoms): 3,004 to 7,152 s each on 4 vCPUs (AMD EPYC).", "r²SCAN relaxation, 128 runs (153 atoms): 80 to 699 s each on 16 vCPUs (AMD EPYC, Intel Xeon).", "HSE06 single point, 4 runs (153 atoms): 375 to 753 s each on 16 vCPUs (AMD EPYC, Intel Xeon)."]}